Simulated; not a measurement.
{"formula": "YbCu3Mn4O12", "space_group": "Im-3", "property": "electric field gradients and quadrupole couplings", "method": {"name": "r²SCAN+U (U = 3 eV on Cu and 1.7 eV on Mn)", "program": "dft", "known_error": "In our tests on 74 crystals, none a known magnet or with a U, 83 quadrupole couplings lay typically 10% from the measured ones, but small ones can be far off, and in four salts with nearly degenerate d orbitals Fe's Mössbauer splittings were mostly 1.6 to 3 times too large."}, "notes": ["The gradients are for atoms at rest. Vzz is the tensor's principal value of largest size. A coupling is the size of eQVzz/h, for the isotope's tabulated quadrupole moment Q (Stone, IAEA, INDC(NDS)-0833, 2021).", "Spin–orbit coupling is left out, which can move the gradients at and beside Yb. In our tests it moved some heavy elements' by next to nothing, and Bi's in Bi₂Se₃ by over half.", "The remaining notes are on the crystal's structure and ground state.", "r²SCAN binds trivalent Yb too weakly, by about 0.6 eV for each Yb atom beyond its usual error, and divalent YbCl₂ by 0.4, in our tests against measurement. It also puts Yb's filled 4f levels too high, which narrows the gap of a compound of divalent Yb or closes it.", "r²SCAN+U can choose the wrong magnetic order, or give one to a crystal that really has none."], "caution": "Some of these results are doubtful; see the notes after them.", "values": {"sites": {"Yb": {"Vzz_1e21_V_per_m2": null}, "Cu": {"Vzz_1e21_V_per_m2": -10.3, "asymmetry": 0.26, "Vzz_axis": "along ⟨100⟩", "isotope": "63Cu", "quadrupole_coupling_size_MHz": 55.0, "highest_NQR_line_MHz": 27.8}, "Mn": {"Vzz_1e21_V_per_m2": -1.29, "asymmetry": 0.13, "isotope": "55Mn", "quadrupole_coupling_size_MHz": 10.3, "highest_NQR_line_MHz": 3.07}, "O": {"Vzz_1e21_V_per_m2": -8.23, "asymmetry": 0.84, "isotope": "17O", "quadrupole_coupling_size_MHz": 5.1, "highest_NQR_line_MHz": 1.38}}}, "structure": {"cell": {"a": 7.25}, "sites": [["Yb", "2a", 0, 0, 0], ["Cu", "6b", 0, 0.5, 0.5], ["Mn", "8c", 0.25, 0.25, 0.25], ["O", "24g", 0, 0.1784, 0.2978]], "relaxed_in": "r²SCAN+U (U = 3 eV on Cu and 1.7 eV on Mn)", "starting_structure": "a calculated one from the Materials Project"}, "ground_state": {"method": "r²SCAN+U", "program": "dft", "energy_above_hull_meV_per_atom": 14, "magnetic_order": "ferrimagnetic"}, "notes_on_the_results": {"notes": ["In 10²¹ V/m², Vzz comes out as +6.13 (asymmetry 0.86) at Yb. That isn't given as a value, since the f shell may be partly filled, and this calculation can't be relied on for which of its orbitals are filled.", "By Löwdin's projections, Cu's d orbitals hold 9.27 electrons, and dxy + dx²−y² − (dxz + dyz)/2 − dz² is −0.64, with z along the axis of Vzz. These counts move charge from anions to cations, so they compare only between sites with like neighbours, and to about 0.03 electron. A positive imbalance makes Vzz more positive, but uneven p orbitals, which aren't counted, often outweigh it.", "At Mn and O, a coarser mesh of k-points may change the gradient by up to a quarter, or by 0.04 × 10²¹ V/m² where it is small.", "The gradients are those of the magnetic state, whose order, uneven filling of the orbitals or slight distortion can give a site a gradient or an asymmetry that the structure's symmetry forbids. Where it makes a site's atoms differ, the largest is given. Vzz runs from −10.3 to −9.3 at Cu and from −8.23 to −7.84 at O. An NQR line leaves out the hyperfine field of that order, which would split it.", "Where the asymmetry is near 1, Vzz's sign and axis say little.", "The remaining notes are on the crystal's structure and ground state.", "In its magnetic order, a distortion strains the crystal by up to 0.5%, which is averaged out in the structure that is given.", "The electrons with a U may settle in several states, and this is the lowest that a search found in this cell.", "The crystal comes out as a metal with its U, which suits insulators: a U favours moments, and an order of charges or orbitals that would open a gap can be missed."]}, "run_times": {"this_property": ["r²SCAN+U single point with electric field gradients, 2 runs (20 atoms, spin-polarised): 1.8 min (500 k-points) and 3.1 min (10×10×10 k-mesh) on 16 vCPUs (AMD EPYC).", "r²SCAN+U single point (20 atoms, 500 k-points, spin-polarised): 96 s on 16 vCPUs (AMD EPYC).", "Together these used 1.7 vCPU-hours."]}}